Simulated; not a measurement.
{"formula": "K2AgSbS4", "space_group": "Pnn2", "property": "effective masses", "method": {"name": "r²SCAN+rVV10 without spin–orbit coupling or phonons, as the bare bands' conductivity masses, averaged over each edge's carriers at 300 K", "program": "The DFT code and BoltzTraP2 26.3.1", "known_error": "In our tests against HSE06 with spin–orbit coupling, r²SCAN's mean masses were 8% off for the electrons of 12 semiconductors and 13% off for the holes of nine, which were mostly too light."}, "notes": ["A carrier's mass is the harmonic mean over directions.", "The distance to the next band is the least at one k-point, among the states within 0.1 eV of the edge.", "Coordinates of k are in the reciprocal axes of the conventional cell.", "The remaining notes are on the crystal's structure and ground state.", "r²SCAN+rVV10 puts Cu's and Ag's filled d levels too high, so such a compound's gap is typically 0.6 to 1.1 eV too narrow, and can close."], "values": {"electron_mass_mₑ": 0.53, "electron_masses_by_direction_mₑ": {"along b": 0.52, "along c": 0.54, "along a": 0.54}, "electron_density_of_states_mass_mₑ": 0.49, "effective_density_of_conduction_states_at_300_K_per_cm3": 8.5e+18, "conduction_bottom_at": "Γ", "distance_to_the_next_conduction_band_eV": 0.1, "hole_mass_mₑ": 0.77, "hole_masses_by_direction_mₑ": {"along b": 0.71, "along a": 0.73, "along c": 0.91}, "hole_density_of_states_mass_mₑ": 1.2, "effective_density_of_valence_states_at_300_K_per_cm3": 3.1e+19, "valence_top_at": "zone-boundary point k = (0.5, 0.5, 0.5)", "distance_to_the_next_valence_band_eV": 0.45}, "structure": {"cell": {"a": 10.212, "b": 10.494, "c": 7.852}, "sites": [["K", "2a", 0, 0, 0], ["K", "2b", 0, 0.5, 0.3376], ["K", "4c", 0.2548, 0.2291, 0.4994], ["Ag", "2a", 0, 0, 0.5125], ["Ag", "2b", 0, 0.5, 0.7968], ["Sb", "4c", 0.2281, 0.7742, 0.5001], ["S", "4c", 0.0449, 0.7974, 0.3196], ["S", "4c", 0.075, 0.2783, 0.8438], ["S", "4c", 0.2145, 0.9486, 0.6881], ["S", "4c", 0.2182, 0.577, 0.64]], "relaxed_in": "r²SCAN+rVV10", "starting_structure": "a measured one from the Crystallography Open Database"}, "ground_state": {"method": "r²SCAN+rVV10", "program": "dft", "energy_above_hull_meV_per_atom": 2, "magnetic_order": "none"}, "notes_on_the_results": {"notes": ["The valence band comes within 0.02 eV of its top at Γ too."]}, "run_times": {"this_property": ["r²SCAN+rVV10 single point with band energies, 5 runs (32 atoms, 3×3×3 k-mesh): from 31 s (bands at 20 k-points) to 3.8 min (bands at 320 k-points) on 16 vCPUs (AMD EPYC), summing to 13 min.", "BoltzTraP2, band interpolation and Boltzmann transport (32 atoms, 6 bands, 370 irreducible k-points): 2 s on 4 vCPUs (Intel Xeon).", "Together these used 3.4 vCPU-hours."]}}